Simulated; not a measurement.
{"material": "amorphous Mg₀.₇Si₀.₃O₁.₃ on 4H-SiC", "family": "amorphous insulators on GaN and silicon carbide", "design": {"channel": "4H-SiC", "host": "Mg", "guest": "Si", "share": 0.3, "nitrogen": 0}, "what": "one cell of amorphous Mg₀.₇Si₀.₃O₁.₃", "formula": "Mg38O70Si16", "method": "Quenched from the melt with the learned potential PET-MAD, which also gave the vibrations, and relaxed with its cell in r²SCAN (our DFT code). The gap with vibrations is from one snapshot, so its difference from the gap at rest is noisy. A gap is at Γ. It passes over one filled level for every 20 anions, and up to as many empty ones that are spread over fewer than ten atoms. The optical permittivity is from r²SCAN in VASP.", "check_against_measurements": {"summary": "Barriers for holes were compared with 18 photoemission values from three groups, mostly of simple oxides on GaN. A change of insulator within one group's values was 0.63 eV off, against 1.03 eV for predicting no change, but among the metal oxides alone it was hardly better than predicting no change. Barriers for electrons failed the same check (1.6 eV off, no better than no change), and oxynitrides, the interface's own dipole and the other properties are unchecked.", "properties": {"barrier for holes": {"bar": "missed, with an error in a change of 0.63 eV, where 0.5 was allowed and predicting no change gives 1.03", "least_change_taken_as_resolved": "0.65 eV"}}, "failed": {"barrier for electrons": "an error in a change of 1.63 eV, against a bar of 0.50 and 1.60 for predicting no change"}}, "known_limit": "Against 12 measured cases on GaN and SiC, ten of this method's conduction edges were within about 0.8 eV, as often high as low. MgO's was about 3 eV too low, and that of an oxide of Al and Ti 1.5 eV too high. So a change in the barrier for electrons between insulators was no better than predicting none.", "caveats": ["By our own rule, a cell is partly crystallised if its cations' strongest Bragg peak is over half a perfect crystal's. Glassy ones have 0.15 to 0.4 of it, and some lie between.", "The hybrid's gaps of these glasses can miss those of real films by about 2 eV either way. Silica's is 9.9 eV against a measured 8.9 (Afanas'ev and Stesmans, 2000), and MgO's barriers on GaN are 2.3 eV for holes and 0.1 for electrons, against a measured 1.2 and 2.8 (Supardan and colleagues, 2019)."], "quench_ps": 14.4, "partly_crystallised": false, "density_g_cm3": 2.704, "optical_permittivity_zz": 2.533, "gap_ev": {"r2scan": 4.114, "hse06": 5.172, "dielectric_dependent_pbe0": 7.308, "dielectric_dependent_pbe0_with_vibrations": 7.143}, "cations": {"Mg": {"anions_around": 4.5, "median_bond_angstrom": 2.023}, "Si": {"anions_around": 4.0, "median_bond_angstrom": 1.631}}, "largest_force_left_ev_angstrom": 0.02, "structure_from_learned_potential": {"lattice_angstrom": [[11.548, 0.0, 0.0], [0.0, 11.548, 0.0], [0.0, 0.0, 11.548]], "sites_fractional": [["O", 0.9815, 0.5102, 0.2456], ["O", 0.2721, 0.6431, 0.4917], ["O", 0.3931, 0.5626, 0.7251], ["O", 0.3121, 0.2165, 0.4841], ["Mg", 0.9455, 0.0931, 0.7125], ["O", 0.0147, 0.1085, 0.1571], ["Mg", 0.6612, 0.1159, 0.5801], ["O", 0.8534, 0.3499, 0.3378], ["Mg", 0.2398, 0.4836, 0.7843], ["O", 0.3933, 0.4714, 0.2855], ["O", 0.5588, 0.596, 0.2061], ["O", 0.6531, 0.9468, 0.5298], ["Mg", 0.2611, 0.9692, 0.0122], ["O", 0.3038, 0.8162, 0.7231], ["Mg", 0.7371, 0.4435, 0.8551], ["O", 0.5735, 0.5276, 0.4321], ["Mg", 0.6307, 0.7503, 0.2105], ["Mg", 0.4549, 0.1762, 0.856], ["Mg", 0.0231, 0.8358, 0.5956], ["Mg", 0.448, 0.2271, 0.6219], ["Si", 0.6821, 0.2096, 0.0311], ["Si", 0.1157, 0.5387, 0.2631], ["Mg", 0.6224, 0.4625, 0.0958], ["Mg", 0.3825, 0.9652, 0.7762], ["O", 0.9844, 0.9947, 0.5725], ["Mg", 0.6487, 0.4228, 0.5506], ["Si", 0.7632, 0.857, 0.035], ["O", 0.8535, 0.9511, 0.087], ["Mg", 0.1672, 0.5054, 0.5175], ["O", 0.1164, 0.8894, 0.0976], ["O", 0.49, 0.8357, 0.258], ["Mg", 0.2913, 0.3377, 0.3226], ["O", 0.758, 0.5969, 0.9189], ["O", 0.5501, 0.9207, 0.7374], ["Si", 0.4878, 0.4577, 0.7199], ["O", 0.7812, 0.077, 0.7013], ["Mg", 0.5218, 0.9992, 0.0655], ["Mg", 0.2138, 0.2381, 0.6257], ["O", 0.0746, 0.2038, 0.7093], ["O", 0.6829, 0.7822, 0.3686], ["O", 0.9744, 0.6244, 0.0062], ["O", 0.5983, 0.1462, 0.1259], ["Mg", 0.0626, 0.9632, 0.2406], ["Mg", 0.1555, 0.7224, 0.0717], ["O", 0.1165, 0.0471, 0.3833], ["O", 0.6341, 0.8783, 0.0822], ["O", 0.2755, 0.8323, 0.3264], ["O", 0.1682, 0.4499, 0.3578], ["O", 0.6893, 0.1197, 0.9233], ["O", 0.186, 0.7118, 0.9049], ["O", 0.4933, 0.7882, 0.5455], ["Mg", 0.3755, 0.5774, 0.1438], ["Si", 0.5315, 0.4935, 0.3036], ["O", 0.8124, 0.2236, 0.0905], ["O", 0.6037, 0.3831, 0.2515], ["O", 0.6549, 0.3369, 0.9756], ["O", 0.8965, 0.7533, 0.527], ["Si", 0.362, 0.8475, 0.211], ["O", 0.0313, 0.3142, 0.0574], ["Si", 0.4127, 0.1439, 0.4148], ["O", 0.1899, 0.1339, 0.015], ["Mg", 0.3424, 0.1688, 0.1323], ["Mg", 0.0024, 0.9841, 0.0095], ["Si", 0.1097, 0.2049, 0.1108], ["O", 0.7458, 0.1513, 0.3307], ["Si", 0.5935, 0.854, 0.6235], ["Si", 0.8154, 0.2411, 0.4149], ["O", 0.8859, 0.6264, 0.7212], ["Mg", 0.1089, 0.4664, 0.9997], ["O", 0.7845, 0.5532, 0.5165], ["O", 0.4117, 0.2554, 0.0068], ["O", 0.4159, 0.1985, 0.2851], ["O", 0.263, 0.4225, 0.9425], ["O", 0.1211, 0.6718, 0.3191], ["O", 0.9367, 0.1783, 0.4556], ["O", 0.0745, 0.4868, 0.8338], ["Si", 0.2067, 0.735, 0.4103], ["O", 0.3547, 0.9793, 0.1549], ["Mg", 0.9032, 0.495, 0.396], ["Mg", 0.9168, 0.2321, 0.9462], ["Mg", 0.5928, 0.2199, 0.2829], ["Mg", 0.0193, 0.6436, 0.8353], ["O", 0.3239, 0.142, 0.731], ["O", 0.4196, 0.0201, 0.9329], ["O", 0.789, 0.729, 0.0996], ["Mg", 0.3708, 0.6964, 0.623], ["Mg", 0.5363, 0.8866, 0.4075], ["O", 0.3253, 0.7453, 0.1233], ["Mg", 0.7234, 0.2157, 0.7787], ["O", 0.8542, 0.3234, 0.8138], ["O", 0.6273, 0.483, 0.7289], ["Mg", 0.2429, 0.9615, 0.443], ["O", 0.4804, 0.3875, 0.6001], ["O", 0.1873, 0.4025, 0.6437], ["O", 0.7409, 0.276, 0.5288], ["Mg", 0.693, 0.9875, 0.8159], ["Si", 0.9895, 0.0491, 0.4439], ["O", 0.2047, 0.2503, 0.2015], ["Mg", 0.0204, 0.3669, 0.7303], ["O", 0.9838, 0.0898, 0.8843], ["O", 0.6816, 0.7488, 0.6483], ["Si", 0.3956, 0.3859, 0.9604], ["O", 0.5704, 0.1781, 0.7215], ["O", 0.7686, 0.8502, 0.8936], ["Si", 0.8917, 0.6226, 0.5819], ["O", 0.445, 0.3687, 0.8248], ["Mg", 0.8909, 0.375, 0.1728], ["Si", 0.19, 0.8134, 0.8075], ["Si", 0.8372, 0.6089, 0.0357], ["O", 0.7951, 0.4962, 0.1065], ["Mg", 0.8011, 0.8703, 0.4439], ["O", 0.1827, 0.553, 0.1383], ["O", 0.1941, 0.9466, 0.8582], ["Mg", 0.8405, 0.0836, 0.2001], ["Mg", 0.653, 0.6652, 0.4864], ["O", 0.1512, 0.8306, 0.4942], ["O", 0.4631, 0.4854, 0.0296], ["O", 0.5364, 0.1767, 0.4707], ["Mg", 0.7529, 0.7071, 0.7931], ["O", 0.0673, 0.7869, 0.7438], ["O", 0.4, 0.0055, 0.4274], ["O", 0.9138, 0.9706, 0.3494], ["O", 0.0011, 0.5463, 0.5321], ["Mg", 0.1564, 0.1187, 0.8376]]}, "structure_after_r2scan": {"lattice_angstrom": [[11.585, -0.018, 0.173], [-0.018, 11.446, 0.196], [0.173, 0.196, 11.551]], "sites_fractional": [["O", 0.9825, 0.5107, 0.2432], ["O", 0.2716, 0.6446, 0.4883], ["O", 0.3962, 0.5633, 0.7232], ["O", 0.3106, 0.2171, 0.485], ["Mg", 0.9453, 0.0933, 0.7155], ["O", 0.017, 0.1066, 0.1591], ["Mg", 0.6617, 0.1132, 0.5815], ["O", 0.8468, 0.3519, 0.3353], ["Mg", 0.2425, 0.4827, 0.7822], ["O", 0.3917, 0.4708, 0.2899], ["O", 0.5559, 0.5967, 0.2014], ["O", 0.6548, 0.947, 0.5274], ["Mg", 0.2652, 0.9728, 0.0105], ["O", 0.2988, 0.82, 0.7133], ["Mg", 0.7401, 0.4465, 0.8501], ["O", 0.5754, 0.5283, 0.4276], ["Mg", 0.6275, 0.751, 0.2121], ["Mg", 0.4522, 0.1779, 0.8567], ["Mg", 0.0157, 0.8348, 0.6011], ["Mg", 0.45, 0.226, 0.6229], ["Si", 0.6839, 0.2095, 0.032], ["Si", 0.1156, 0.5377, 0.2617], ["Mg", 0.6209, 0.4631, 0.093], ["Mg", 0.3815, 0.9668, 0.7739], ["O", 0.9888, 0.9979, 0.5759], ["Mg", 0.6502, 0.4214, 0.5464], ["Si", 0.7621, 0.8591, 0.0344], ["O", 0.8518, 0.9505, 0.0875], ["Mg", 0.1668, 0.5043, 0.5132], ["O", 0.1209, 0.8902, 0.0993], ["O", 0.4857, 0.8344, 0.2654], ["Mg", 0.2884, 0.3333, 0.322], ["O", 0.7526, 0.5968, 0.9217], ["O", 0.5475, 0.9173, 0.7349], ["Si", 0.4908, 0.4583, 0.719], ["O", 0.7811, 0.077, 0.7019], ["Mg", 0.5252, 0.005, 0.0604], ["Mg", 0.2154, 0.2413, 0.626], ["O", 0.0737, 0.2068, 0.7077], ["O", 0.684, 0.7842, 0.3657], ["O", 0.9695, 0.6194, 0.0015], ["O", 0.5989, 0.1457, 0.1302], ["Mg", 0.0734, 0.962, 0.2452], ["Mg", 0.1654, 0.7261, 0.0718], ["O", 0.121, 0.0507, 0.3841], ["O", 0.6325, 0.8802, 0.0829], ["O", 0.2665, 0.8393, 0.3242], ["O", 0.1648, 0.4454, 0.357], ["O", 0.6859, 0.1199, 0.9255], ["O", 0.1905, 0.7111, 0.9049], ["O", 0.4998, 0.7829, 0.5462], ["Mg", 0.3787, 0.579, 0.1449], ["Si", 0.5299, 0.4927, 0.3032], ["O", 0.8135, 0.2209, 0.0883], ["O", 0.6, 0.3815, 0.2519], ["O", 0.6577, 0.339, 0.9756], ["O", 0.8976, 0.7505, 0.525], ["Si", 0.3621, 0.8504, 0.2131], ["O", 0.0322, 0.3155, 0.0562], ["Si", 0.411, 0.1418, 0.4193], ["O", 0.1894, 0.1355, 0.0115], ["Mg", 0.344, 0.1661, 0.1394], ["Mg", 0.0045, 0.9844, 0.0152], ["Si", 0.1114, 0.2057, 0.1089], ["O", 0.7463, 0.1469, 0.3337], ["Si", 0.5952, 0.8513, 0.6233], ["Si", 0.8138, 0.2386, 0.4135], ["O", 0.8842, 0.6228, 0.7214], ["Mg", 0.1097, 0.4713, 0.9985], ["O", 0.7824, 0.5518, 0.5173], ["O", 0.4121, 0.253, 0.0098], ["O", 0.4156, 0.1954, 0.2879], ["O", 0.2633, 0.4214, 0.9423], ["O", 0.1198, 0.6694, 0.32], ["O", 0.937, 0.1803, 0.4511], ["O", 0.0772, 0.4874, 0.8313], ["Si", 0.2011, 0.7353, 0.4087], ["O", 0.3569, 0.9833, 0.154], ["Mg", 0.9017, 0.4936, 0.3949], ["Mg", 0.9198, 0.2341, 0.9439], ["Mg", 0.5938, 0.217, 0.2852], ["Mg", 0.0162, 0.642, 0.8338], ["O", 0.3232, 0.1456, 0.7318], ["O", 0.4233, 0.0176, 0.929], ["O", 0.787, 0.7285, 0.098], ["Mg", 0.3682, 0.697, 0.6185], ["Mg", 0.5386, 0.8893, 0.4078], ["O", 0.3298, 0.7494, 0.1256], ["Mg", 0.7235, 0.2174, 0.7756], ["O", 0.8556, 0.3246, 0.8094], ["O", 0.6295, 0.483, 0.7256], ["Mg", 0.2387, 0.96, 0.4533], ["O", 0.4837, 0.3876, 0.6017], ["O", 0.1925, 0.4059, 0.6434], ["O", 0.7388, 0.2724, 0.5284], ["Mg", 0.6829, 0.9899, 0.8162], ["Si", 0.9926, 0.0514, 0.4446], ["O", 0.2046, 0.2492, 0.1988], ["Mg", 0.0225, 0.3726, 0.7255], ["O", 0.9849, 0.0895, 0.8863], ["O", 0.6852, 0.7482, 0.6496], ["Si", 0.3952, 0.3855, 0.9621], ["O", 0.5704, 0.1742, 0.723], ["O", 0.7668, 0.8538, 0.893], ["Si", 0.889, 0.6178, 0.5817], ["O", 0.4476, 0.3677, 0.8268], ["Mg", 0.892, 0.375, 0.1714], ["Si", 0.1895, 0.8156, 0.8067], ["Si", 0.8329, 0.6078, 0.0356], ["O", 0.7918, 0.4945, 0.1114], ["Mg", 0.8021, 0.8679, 0.4398], ["O", 0.1854, 0.5551, 0.1369], ["O", 0.1999, 0.9475, 0.8579], ["Mg", 0.8435, 0.0802, 0.2021], ["Mg", 0.6492, 0.665, 0.4869], ["O", 0.1417, 0.8256, 0.4945], ["O", 0.4611, 0.4848, 0.0291], ["O", 0.5342, 0.1734, 0.4725], ["Mg", 0.7538, 0.7114, 0.7952], ["O", 0.0639, 0.7935, 0.7511], ["O", 0.397, 0.0018, 0.4368], ["O", 0.92, 0.9708, 0.3533], ["O", 0.9972, 0.537, 0.5345], ["Mg", 0.1556, 0.1199, 0.8362]]}, "run_times": ["r²SCAN and HSE06 on the channel's crystal in our DFT code (8 atoms): 8 s on 16 vCPUs (Intel Xeon).", "melt, quench and vibrations of the glass with PET-MAD, 6 runs (124 atoms): 2,793 to 3,827 s each on 4 vCPUs (AMD EPYC).", "r²SCAN relaxation of the glass in our DFT code, 6 runs (124 atoms): 147 to 289 s each on 16 vCPUs (AMD EPYC, Intel Xeon).", "levels of the glass in our DFT code, once with HSE06 and twice with dielectric-dependent PBE0, 6 runs (124 atoms): 283 to 440 s each on 16 vCPUs (AMD EPYC, Intel Xeon).", "melt and quench of the insulator on the channel with PET-MAD, 10 runs (295 atoms): 744 to 2,264 s each on 16 vCPUs (AMD EPYC, Intel Xeon).", "r²SCAN relaxation of the stack in our DFT code, 10 runs (391 atoms): 143 to 557 s each on 16 vCPUs (AMD EPYC, Intel Xeon)."]}